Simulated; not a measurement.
{"formula": "Tb3Pt2Ga9", "space_group": "Immm", "property": "relaxed structure and formation energy", "method": {"name": "r²SCAN", "program": "our DFT code", "known_error": "On compounds of trivalent lanthanides with 4f in the core in our tests, it missed measured volumes by 1.5% and five formation enthalpies by 0.1 eV per atom on average. Its competing phases and elements may have used one too. Put on one zero, their energies agreed within 0.13 meV per atom in nine of ten, but about one magnetic run in fifty ended in another state."}, "notes": ["The values with spin–orbit coupling rest on a further run, with no atom moved. All the others leave it out. In our tests on six compounds, our DFT code and VASP differed by 0.01 eV per atom on average in the coupling's effect on the formation energy. The coupling's change in the states at the Fermi level is from a coarse mesh of k-points, which in our tests left it up to 0.06 per eV per atom off.", "The hull is built from a list of measured and predicted phases of these elements, in the same method. Most of those were relaxed by a learned potential and then loosely by DFT, which in a few left the potential's cell as it was.", "The states at the Fermi level are averaged over about 0.1 eV.", "A label such as Tb1 counts that element's sites, in the structure's order.", "The formation energy is relative to hcp Tb (taken without spin, though weak 5d moments would lower it by about 20 meV per atom), fcc Pt and α-Ga.", "Our list of phases has no other structure of this formula, so none was compared.", "Tb is calculated as trivalent, with its 4f electrons held in the core, so their moment and levels are left out. Its PAW file is pslibrary's, regenerated with an added f projector that was set by agreement with VASP.", "Holding 4f in the core leaves false steps in formation energy from one lanthanide to the next. The energy above the hull mostly cancels these steps. A frozen 4f shell overstates the lanthanides' contraction. In our r²SCAN tests against measured cells, insulators' volumes were typically 2% too large with Pr or Nd and 1 to 2% too small with Dy to Tm, against 0.5% too large with Y, La or Lu.", "Its values with spin–orbit coupling are our DFT code's without it, plus the changes that VASP finds in r²SCAN, since our DFT code can't add it with our PAW files that hold 4f electrons in the core."], "structure": {"cell": {"a": 4.188, "b": 9.971, "c": 12.257}, "sites": [["Tb", "2a", 0, 0, 0], ["Tb", "4i", 0, 0, 0.3232], ["Pt", "4h", 0, 0.2279, 0.5], ["Ga", "2d", 0.5, 0, 0.5], ["Ga", "8l", 0, 0.2791, 0.1293], ["Ga", "8l", 0, 0.3747, 0.3314]], "relaxed_in": "r²SCAN", "before_relaxation": {"source": "a calculated one from the Materials Project", "space_group": "Immm", "cell": {"a": 4.287, "b": 9.609, "c": 12.553}, "sites": [["Tb", "2a", 0, 0, 0], ["Tb", "4i", 0, 0, 0.304], ["Pt", "4h", 0, 0.1919, 0.5], ["Ga", "2d", 0.5, 0, 0.5], ["Ga", "8l", 0, 0.2815, 0.139], ["Ga", "8l", 0, 0.3682, 0.344]]}}, "values": {"formation_energy_eV_per_atom": -0.776, "energy_above_hull_meV_per_atom": 11, "band_gap_eV": 0.0, "states_at_fermi_level_per_eV_per_atom": 0.28, "unenhanced_sommerfeld_coefficient_mJ_per_K2_per_mol_of_atoms": 0.65, "density_g_per_cm3": 9.7, "volume_Å3_per_atom": 18.28, "magnetic_order_without_4f_moments": "none", "formation_energy_with_spin_orbit_eV_per_atom": -0.766, "band_gap_with_spin_orbit_eV": 0.0, "states_at_fermi_level_with_spin_orbit_per_eV_per_atom": 0.28, "dimensions_of_bonding": 3, "is_polar": false, "nearest_neighbours_Å": {"Ga–Ga": 2.5, "Pt–Ga": 2.53, "Tb–Ga": 3.01}, "neighbours": {"Tb1": "12 Ga at 3.20 Å and 4 Pt at 3.43 Å", "Tb2": "10 Ga (2 at 3.01 and 8 at 3.09 Å) and 2 Pt at 3.14 Å", "Pt": "8 Ga (2 at 2.53, 4 at 2.63 and 2 at 3.09 Å) and 4 Tb (2 at 3.14 and 2 at 3.43 Å)", "Ga1": "4 Ga at 2.71 Å, 4 Tb at 3.01 Å and 4 Pt at 3.09 Å [distorted cuboctahedron]", "Ga2": "2 Pt at 2.63 Å, 4 Ga (2 at 2.64, 1 at 2.65 and 1 at 2.71 Å) and 3 Tb (2 at 3.09 and 1 at 3.20 Å) [1 more Ga at 3.17 Å]", "Ga3": "4 Ga (1 at 2.50, 2 at 2.64 and 1 at 2.65 Å), 1 Pt at 2.53 Å and 4 Tb (2 at 3.09 and 2 at 3.20 Å)"}, "shortest_distances_of_other_pairs_Å": {"Tb–Tb": 3.96}, "lowest_mixture_of_other_formulas": [{"formula": "TbPt2Ga4", "space_group": "Pnma", "share_of_atoms": 0.35, "formation_energy_eV_per_atom": -0.881, "structure_is_from": "Alexandria"}, {"formula": "Tb4Pt3Ga16", "space_group": "P4/mmm", "share_of_atoms": 0.329, "formation_energy_eV_per_atom": -0.691, "structure_is_from": "Alexandria"}, {"formula": "TbGa2", "space_group": "P6/mmm", "share_of_atoms": 0.321, "formation_energy_eV_per_atom": -0.785, "structure_is_from": "the Materials Project"}], "energy_above_that_mixture_meV_per_atom": 11}, "notes_on_the_results": {"notes": ["DFT reaches this structure both by itself and after a learned potential has taken the relaxation's first steps. No distortion of lower symmetry was looked for, except any that an order of spins or orbitals brings, so the crystal may be unstable against one.", "The relaxed crystal is itself among the listed phases, one from the Materials Project, and the Materials Project or the COD lists a sample in its space group.", "No lower state came from starting with parallel or opposed spins.", "Its electrons could fill whole bands, but these overlap the next by at least 1.57 eV."]}, "run_times": {"relaxation_and_ground_state": ["The learned potential PET-OMat, first guess at the structure, which DFT may not use (14 atoms): 9 s on 4 vCPUs (AMD EPYC).", "Our DFT code, r²SCAN single point, 5 runs (14 atoms): from 11 s (135 k-points, light settings) to 19 s (40 k-points, spin-polarised) on 4 vCPUs (AMD EPYC), summing to 75 s.", "Our DFT code, r²SCAN single point, 9 runs: from 7 s (14 atoms, 135 k-points, spin-polarised, light settings) to 35 s (28 atoms, 90 k-points, spin-polarised, light settings) on 16 vCPUs (AMD EPYC), summing to 2.9 min.", "Our DFT code, r²SCAN relaxation, 3 runs (14 atoms): from 15 s (81 k-points, 6 steps) to 18 s (375 k-points, 4 steps) on 16 vCPUs (AMD EPYC), summing to 50 s.", "Our DFT code, r²SCAN single point with band energies (14 atoms, 192 k-points, bands at 166 k-points): 17 s on 16 vCPUs (AMD EPYC)."]}}